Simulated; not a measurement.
{"series": "CHCNC*, on the clean faces of conductors", "what_changes": "the face", "about": "These values are gathered from the members' own records, and the series may have further members that aren't given here. A pair of members is compared in the methods that have both. The methods disagree on it if two put it in opposite orders, each by more than any stated margin, and it's otherwise too close to tell if one is within that margin. Signs are counted likewise. A percentage is null where the mean size is within the margin. Agreement between methods doesn't show that they're right.", "quantities": [{"quantity": "the energy of 3 CH4(g) + NH3(g) → CHCNC* + 7 H2(g), in eV", "methods_and_checks": ["Plane-wave PAW DFT. rev-vdW-DF2 made the structures and vibrations, from starts that learned potentials proposed, and r²SCAN+rVV10, optB88-vdW and RPBE are single points on those structures. optB88-vdW is close kin to rev-vdW-DF2, so their agreement shows little, and RPBE has no dispersion, so it binds large fragments too weakly. A star marks what is adsorbed. Each fragment is alone in its cell on a clean face, where a film that grows is crowded and rough. Energies are electronic, with no zero-point energy unless they say so. Against 9 binding energies of H, O and small molecules on Ru, Rh and Ir, derived from measurements, the mean absolute error was 0.33 eV (29% of the mean size) in rev-vdW-DF2, 0.49 (43%) in r²SCAN+rVV10, 0.33 (29%) in optB88-vdW and 0.29 (25%) in RPBE. In rev-vdW-DF2, all of them were too strong. RPBE's error is mostly that of NH₃ and two alkanes, which it binds too weakly or not at all. In rev-vdW-DF2, 7 differences between them of over 0.2 eV (0.61 on average) were 25% off, and 100% had the right sign. So rev-vdW-DF2 missed our pass mark (0.2 eV and 25%, with differences under 50% off and 85% right in sign). Trends between faces are barely tested. No measured case had a halogen, a precursor or a large ligand, or was on Mo or a compound."], "members": [{"member": "IrAl(110)", "rev-vdW-DF2": 5.38, "r²SCAN+rVV10": 5.85, "optB88-vdW": 5.44, "RPBE": 6.56}, {"member": "Ru(10-15)", "rev-vdW-DF2": 3.78, "r²SCAN+rVV10": 4.22, "optB88-vdW": 3.97, "RPBE": 5.42}], "agreement": {"margin": 0.05, "all methods but RPBE": {"on_each_member's_sign": {"agree": 2, "disagree": 0}, "on_each_pair's_order": {"agree": 1, "disagree": 0}}, "all methods": {"on_each_member's_sign": {"agree": 2, "disagree": 0}, "on_each_pair's_order": {"agree": 1, "disagree": 0}}, "r²SCAN+rVV10 against rev-vdW-DF2": {"on_each_member's_sign": {"agree": 2, "disagree": 0}, "on_each_pair's_order": {"agree": 1, "disagree": 0}, "mean_difference": 0.455, "mean_absolute_difference_as_percent_of_the_mean_size": 9.9, "mean_absolute_difference_in_changes_between_members_as_percent_of_their_mean_size": 1.9}, "optB88-vdW against rev-vdW-DF2": {"on_each_member's_sign": {"agree": 2, "disagree": 0}, "on_each_pair's_order": {"agree": 1, "disagree": 0}, "mean_difference": 0.125, "mean_absolute_difference_as_percent_of_the_mean_size": 2.7, "mean_absolute_difference_in_changes_between_members_as_percent_of_their_mean_size": 8.1}, "RPBE against rev-vdW-DF2": {"on_each_member's_sign": {"agree": 2, "disagree": 0}, "on_each_pair's_order": {"agree": 1, "disagree": 0}, "mean_difference": 1.41, "mean_absolute_difference_as_percent_of_the_mean_size": 30.8, "mean_absolute_difference_in_changes_between_members_as_percent_of_their_mean_size": 28.8}}}]}